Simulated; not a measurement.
{"formula": "C9H9ClO3", "space_group": "P2_1", "property": "electric field gradients and quadrupole couplings", "method": {"name": "r²SCAN+rVV10", "program": "dft", "known_error": "In our tests on 74 crystals, 83 quadrupole couplings of various elements lay typically 10% from the measured ones, and within 25% four times in five, though small ones can be far off."}, "notes": ["The gradients are for atoms at rest. Vzz is the tensor's principal value of largest size. A coupling is the size of eQVzz/h, for the isotope's tabulated quadrupole moment Q (Stone, IAEA, INDC(NDS)-0833, 2021). A site's number counts its element's sites in the structure's order.", "Our tests had no ²H. Where water or a CH₃, NH₃ or NH₄ group turns, a measured coupling is an average, and can be far smaller.", "The remaining notes are on the crystal's structure and ground state.", "In a crystal of molecules, the gap in r²SCAN+rVV10 was typically 35 to 45% narrower than by G₀W₀ in our tests."], "caution": "Some of these results are doubtful; see the notes after them.", "values": {"sites": {"C1": {"Vzz_1e21_V_per_m2": 2.34, "asymmetry": 0.17}, "C2": {"Vzz_1e21_V_per_m2": -3.54, "asymmetry": 0.3}, "C3": {"Vzz_1e21_V_per_m2": 4.17, "asymmetry": 0.74}, "C4": {"Vzz_1e21_V_per_m2": 3.68, "asymmetry": 0.43}, "C5": {"Vzz_1e21_V_per_m2": 2.55, "asymmetry": 0.23}, "C6": {"Vzz_1e21_V_per_m2": 1.78, "asymmetry": 0.13}, "C7": {"Vzz_1e21_V_per_m2": 3.41, "asymmetry": 0.94}, "C8": {"Vzz_1e21_V_per_m2": 2.57, "asymmetry": 0.18}, "C9": {"Vzz_1e21_V_per_m2": 1.24, "asymmetry": 0.14}, "H1": {"Vzz_1e21_V_per_m2": 2.37, "asymmetry": 0.12, "isotope": "2H", "quadrupole_coupling_size_MHz": 0.164, "highest_NQR_line_MHz": 0.128}, "H2": {"Vzz_1e21_V_per_m2": 2.56, "asymmetry": 0.04, "isotope": "2H", "quadrupole_coupling_size_MHz": 0.177, "highest_NQR_line_MHz": 0.135}, "H3": {"Vzz_1e21_V_per_m2": 2.88, "asymmetry": 0.06, "isotope": "2H", "quadrupole_coupling_size_MHz": 0.199, "highest_NQR_line_MHz": 0.152}, "H4": {"Vzz_1e21_V_per_m2": 2.94, "asymmetry": 0.07, "isotope": "2H", "quadrupole_coupling_size_MHz": 0.203, "highest_NQR_line_MHz": 0.156}, "H5": {"Vzz_1e21_V_per_m2": 2.93, "asymmetry": 0.1, "isotope": "2H", "quadrupole_coupling_size_MHz": 0.203, "highest_NQR_line_MHz": 0.157}, "H6": {"Vzz_1e21_V_per_m2": 2.77, "asymmetry": 0.03, "isotope": "2H", "quadrupole_coupling_size_MHz": 0.191, "highest_NQR_line_MHz": 0.145}, "H7": {"Vzz_1e21_V_per_m2": 2.87, "asymmetry": 0.07, "isotope": "2H", "quadrupole_coupling_size_MHz": 0.198, "highest_NQR_line_MHz": 0.152}, "H8": {"Vzz_1e21_V_per_m2": 2.76, "asymmetry": 0.04, "isotope": "2H", "quadrupole_coupling_size_MHz": 0.191, "highest_NQR_line_MHz": 0.145}, "H9": {"Vzz_1e21_V_per_m2": 2.77, "asymmetry": 0.03, "isotope": "2H", "quadrupole_coupling_size_MHz": 0.191, "highest_NQR_line_MHz": 0.145}, "O1": {"Vzz_1e21_V_per_m2": -13.2, "asymmetry": 0.35, "isotope": "17O", "quadrupole_coupling_size_MHz": 8.19, "highest_NQR_line_MHz": 2.4}, "O2": {"Vzz_1e21_V_per_m2": 12.3, "asymmetry": 0.05, "isotope": "17O", "quadrupole_coupling_size_MHz": 7.59, "highest_NQR_line_MHz": 2.28}, "O3": {"Vzz_1e21_V_per_m2": 17.6, "asymmetry": 0.73, "isotope": "17O", "quadrupole_coupling_size_MHz": 10.9, "highest_NQR_line_MHz": 3.02}, "Cl": {"Vzz_1e21_V_per_m2": 34.5, "asymmetry": 0.1, "Vzz_axis": "towards a neighbouring C", "isotope": "35Cl", "quadrupole_coupling_size_MHz": 68.1, "highest_NQR_line_MHz": 34.1}}}, "structure": {"cell": {"a": 6.169, "b": 6.873, "c": 10.479, "beta": 104.33}, "sites": [["C", "2a", 0.009, 0, 0.0097], ["C", "2a", 0.0218, 0.0444, 0.882], ["C", "2a", 0.0867, 0.4278, 0.4135], ["C", "2a", 0.179, 0.5878, 0.3418], ["C", "2a", 0.195, 0.0194, 0.114], ["C", "2a", 0.2249, 0.1007, 0.858], ["C", "2a", 0.3956, 0.0817, 0.09], ["C", "2a", 0.4128, 0.1204, 0.9631], ["C", "2a", 0.4216, 0.6256, 0.4129], ["H", "2a", 0.0682, 0.1526, 0.432], ["H", "2a", 0.0793, 0.7188, 0.3439], ["H", "2a", 0.1489, 0.452, 0.9739], ["H", "2a", 0.1836, 0.99, 0.2135], ["H", "2a", 0.242, 0.1325, 0.7598], ["H", "2a", 0.4369, 0.6557, 0.5168], ["H", "2a", 0.43, 0.667, 0.0551], ["H", "2a", 0.4826, 0.7514, 0.3683], ["H", "2a", 0.4763, 0.999, 0.5961], ["O", "2a", -0.0057, 0.461, 0.5026], ["O", "2a", 0.1242, 0.2525, 0.3771], ["O", "2a", 0.1766, 0.5335, 0.2112], ["Cl", "2a", 0.3705, 0.6066, 0.7781]], "relaxed_in": "r²SCAN+rVV10", "starting_structure": "a measured one from the Crystallography Open Database"}, "ground_state": {"method": "r²SCAN+rVV10", "program": "dft", "energy_above_hull_meV_per_atom": 217, "magnetic_order": "none"}, "notes_on_the_results": {"notes": ["Among the atoms of Cl, Vzz lies along 2 different directions.", "By Löwdin's projections, Cl's p orbital along the axis of Vzz holds 1.29 electrons, and the two across it 1.94 each on average. These counts move charge from anions to cations, so they compare only between sites with like neighbours, and to about 0.03 electron. In our tests such counts followed large changes of a gradient, but not always those of about 10%.", "Where the asymmetry is near 1, Vzz's sign and axis say little."]}, "run_times": {"this_property": ["r²SCAN+rVV10 single point with electric field gradients (44 atoms, 90 k-points): 13 s on 16 vCPUs (AMD EPYC).", "r²SCAN+rVV10 single point (44 atoms, 90 k-points): 29 s on 16 vCPUs (AMD EPYC).", "Together these used 11 vCPU-minutes."]}}